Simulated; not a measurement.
{"formula": "Ba2SrO3", "space_group": "Immm", "property": "point defect", "of": {"defect": "K on Ba's site"}, "method": {"name": "r²SCAN supercell at one k-point, searched from several starting structures in PBEsol, relaxed in VASP, given its energies by single points in our DFT code, corrected for its size, and set against HSE06's band edges", "program": "VASP 6.6.1 for the supercells' structures, with our DFT code for their energies, our DFT code for the band edges and the permittivity, and pydefect 0.10.1 for the correction", "known_error": "Twenty-four acceptors' levels were 0.26 eV from measured ones on average, and mostly too deep, and localised holes were up to 0.8 eV too deep; formation energies were 0.5 eV off for Schottky and Frenkel pairs, nearly all in halides, and a like calculation of neutral oxygen vacancies was 0.8 eV off. All those tests but the oxygen vacancies' had VASP's energies for the supercells, and not our DFT code's. The cells weren't relaxed again in our DFT code, which would usually change the energies only slightly. A capture's relaxation and emission peak are more sensitive to that."}, "notes": ["Charges from +1 to −1 were calculated, in a supercell of 54 atoms whose images lie 11.4 Å apart. There, at one mean-value k-point, away from Γ, VASP relaxed ten defect structures with PBEsol, and then, with r²SCAN, the best at each charge that the defect held. A relaxation stops, often at its first step in the second functional, once it is predicted to gain under 4 meV more in the first or 8 meV in the second, and that gain is counted. One that runs out of steps may have up to 50 meV left. The size correction (after Kumagai and Oba) uses a static permittivity of 35 to 44 by axis.", "The remaining notes are on the crystal's structure and ground state.", "The gap in r²SCAN is typically 20 to 30% too narrow, by our tests."], "caution": "Some of these results are doubtful; see the notes after them.", "values": {"host_band_gap_eV": 3.54, "stable_charges": null, "transition_levels": [{"charges": "0/-1", "above_valence_band_eV": null, "below_conduction_band_eV": null}], "formation_energy_with_fermi_level_at_valence_band_top_eV": {"+1": null, "0": 0.71, "-1": 1.12}, "formation_energy_with_fermi_level_in_mid_gap_eV": -0.65, "growth_for_these_energies": {"favours_the_defect": "most", "chemical_potentials_from_elements_at_0_K_eV": {"K": -1.14, "Ba": -4.3}, "in_equilibrium_with": ["the phases into which the crystal would decompose, in its place", "solid BaO from the Materials Project", "solid K₂O₂ from the Materials Project"]}, "unpaired_electrons": {"0": 1, "-1": 0}, "capture_of_a_carrier": {"charge_before": 0, "captures": "electron", "zero_phonon_line_eV": 3.13, "relaxation_energy_eV": 0.79, "mean_phonon_energy_meV": 33, "huang_rhys_factor": 24.2, "classical_barrier_to_nonradiative_capture_eV": 1.72, "emission_peak_if_radiative_eV": 2.34, "emission_width_at_300_K_eV": 0.51}}, "structure": {"cell": {"a": 3.813, "b": 5.417, "c": 11.556}, "sites": [["Ba", "4i", 0, 0, 0.3346], ["Sr", "2a", 0, 0, 0], ["O", "2d", 0.5, 0, 0.5], ["O", "4j", 0.5, 0, 0.154]], "relaxed_in": "r²SCAN", "starting_structure": "a calculated one from the Alexandria database"}, "ground_state": {"method": "r²SCAN", "program": "our DFT code", "energy_above_hull_meV_per_atom": 21, "magnetic_order": "none"}, "notes_on_the_results": {"notes": ["Aligned by the mean electrostatic potential, HSE06's valence-band top lies 0.74 eV below r²SCAN's, and its conduction-band bottom 0.31 eV above r²SCAN's, whose gap is 2.50 eV with the supercell's settings. Unless it is said below, a deep level stays put while those edges move, so its depth changes by that edge's shift.", "The formation energies and levels are from single points in our DFT code with r²SCAN, at the same k-point, on the structures that VASP relaxed: the perfect cell's and the defect's at charges of +1 and −1, and also as the trapped hole distorts it. The elements' energies are our DFT code's too, as the chemical potentials are. The structures, the spins, the orbitals that decide which states count and the relaxation that follows a capture are VASP's. So are r²SCAN's own gap and band edges above.", "At the level (0/−1) the hole is localised on a single O (one with 3 Ba, 1 K and 2 Sr neighbours). Its energy is taken from the orbital that it empties, in the distorted cell with that orbital filled, since r²SCAN would spread it out, and moves with the valence-band top from r²SCAN to HSE06. It isn't known whether the defect can turn positive, since no starting structure put a second hole into the first one's distortion.", "At a charge of −1, it has 6 O at 2.79 to 2.93 Å, where Ba had 6 O at 2.70 to 2.83 Å. At a charge of 0 the defect has the localised hole. 71% of its orbital is on one O, with 11% on another O and 6% on one Ba, up to 5.3 Å away. The first O's 3 bonds to Ba, of 2.62 to 2.66 Å, lengthen by between 0.00 and 0.16 Å, its 2 bonds to Sr, of 2.70 Å, lengthen by 0.10 Å, and its bond to K, of 2.79 Å, hardly changes.", "These energies put the crystal 21 meV per atom above its competing phases of other formulas, which is within the functional's error, so it is taken as level with them, which narrows the chemical potentials' range or fixes them.", "At a charge of 0 the defect can capture an electron from the conduction-band bottom, which frees 3.13 eV. The atoms then move, by 3.1 amu^½ Å in mass-weighted distance, and give 0.79 eV to phonons, so the emission peaks at 2.34 eV. Of that relaxation, 0.40 eV is the correction for the cell's size, mostly for the ions' polarisation beyond it. The motion and its forces are only those within the cell. By the forces that set off that motion, the phonons' mean energy is 33 meV, and so the Huang–Rhys factor is 24. That makes the band 0.38 eV wide at half its height in the cold, and 0.51 eV at 300 K. The two states' parabolas cross 1.7 eV up, which is the classical barrier to capture without light. Any error in HSE06's gap passes into these energies. Stiff modes rule the phonons' mean energy, so the Huang–Rhys factor is a lower bound. In our tests in GaN, this method's emission peaks were 0.15 to 0.9 eV too low.", "O₂ is taken as no richer than at 1000 K and 1 bar, and all else is at 0 K. With the Fermi level less than 2.42 eV below the conduction-band bottom its energy is below zero, so it would form until it had pushed the Fermi level back.", "Only the nearest neighbours are listed, so longer bonds may be left out. HSE06 often makes so wide a gap too narrow, by a few tenths of an eV or, in the widest, by over 2 eV, so levels may lie further from one edge or both than is given, and one just inside the true gap may be missed. The edges' error also passes into the formation energies of charged states, and of those with a shallow or localised carrier.", "Another form of this crystal is 2 meV per atom lower, so this one may be unstable to a distortion that this supercell can't hold.", "With two or more holes, this defect may have a lower structure than the search found, since two O atoms can then bond, and not every pair was tried. So the values that this is likeliest to change aren't given, and the others are for the structures that were found."]}, "run_times": {"this_property": ["Our DFT code, r²SCAN single point, 5 runs: from 7 s (6 atoms, 72 k-points) to 23 s (54 atoms, 1 k-point, charged cell) on 4 vCPUs, summing to 87 s.", "Our DFT code, HSE06 single point (6 atoms, 72 k-points): 13 s on 16 vCPUs (AMD EPYC).", "Our DFT code, r²SCAN single point with band energies, 2 runs (6 atoms, 144 k-points): 5 s (bands at 19 k-points) and 7 s (bands at 4 k-points) on 4 vCPUs.", "Our DFT code, r²SCAN DFPT Γ-point phonons, permittivity and Born charges with their ground state (6 atoms, 128 k-points, further k-points of its own for the field's response): 13 s on 16 vCPUs (AMD EPYC).", "pydefect, finite-size charge corrections, 14 runs: 2 to 3 s each on 4 vCPUs, summing to 29 s.", "Its runs, timed or not, include those on the perfect crystal, and any on an element, but not those behind its hull of competing phases."]}}